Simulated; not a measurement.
{"formula": "WB", "space_group": "I4_1/amd", "property": "relaxed structure and ground state", "method": {"name": "LAK", "program": "VASP 6.6.1", "in_general": "The crystal is relaxed with density functional theory in VASP, a plane-wave PAW code, using LAK, a meta-GGA functional, with spin. DFT starts from a learned potential's guess (PET-MAD or PET-OMat) where that lies near the starting structure, and from the starting structure too where the guess goes far. A few collinear magnetic orders are tried wherever a moment survives, and the relaxation keeps the starting symmetry unless such an order lowers it. All this is at 0 K, for perfectly ordered crystals, without zero-point energy, spin–orbit coupling, a Hubbard U or long-range dispersion forces. VASP gives the energies, forces and stresses, and our own optimiser moves the atoms and the cell, with the stress corrected for the finite cutoff."}, "values": {"volume_Å3_per_atom": 10.53, "density_g_per_cm3": 15.35, "formation_energy_eV_per_atom": -0.315, "band_gap_eV": 0.0, "magnetic_order": "none"}, "structure": {"origin_choice": 2, "cell": {"a": 3.151, "c": 16.964}, "sites": [["W", "8e", 0, 0.25, 0.072], ["B", "8e", 0, 0.25, 0.2189]], "relaxed_in": "LAK", "starting_structure": "a measured one from the Crystallography Open Database", "before_relaxation": {"space_group": "I4_1/amd", "origin_choice": 2, "cell": {"a": 3.115, "c": 16.93}, "sites": [["W", "8e", 0, 0.25, 0.072], ["B", "8e", 0, 0.25, 0.227]]}}, "measured": ["Measured at an unlisted temperature: a = 3.115 Å and c = 16.930 Å (Wyckoff, Crystal Structures, volume 1, 1963; COD 9008954). The relaxed volume is 2.5% larger. In the measured cell, the relaxed fractional coordinates put every atom within 0.14 Å of its measured place. One B atom's 2 nearest B in the measured crystal lie at a mean of 1.74 Å, and in the relaxed one the same atoms lie at a mean of 1.90 Å. Either the calculation or the measurement may be at fault, since published coordinates are often much less sure than the cell."], "notes_on_the_results": {"notes": ["Relaxed WB: space group I4_1/amd, 8 atoms in the primitive cell, 10.53 Å³ per atom, 15.35 g/cm³", "Neighbours: W has 7 B (4 at 2.33, 2 at 2.35 and 1 at 2.49 Å) and 10 W (4 at 2.86, 2 at 2.91 and 4 at 3.15 Å). B has 2 B at 1.90 Å (112° apart) and 7 W (4 at 2.33, 2 at 2.35 and 1 at 2.49 Å).", "Formation energy: −0.315 eV per atom, from bcc W (space group Im-3m) and α-rhombohedral B (space group R-3m).", "Magnetism: no moments. No lower state came from starting with parallel spins.", "Band gap (LAK): none, so it is a metal. The density of states at the Fermi level, averaged over about 0.1 eV, is 0.28 per eV per atom."]}, "run_times": {"this_calculation": ["VASP, LAK single point, 4 runs (8 atoms): from 52 s (288 k-points, light settings) to 14 min (288 k-points, spin-polarised, light settings) on 4 vCPUs (AMD EPYC), summing to 22 min.", "The learned potential PET-OMat, finite-difference Hessian to precondition DFT's relaxation, 2 runs (8 atoms): 9 to 10 s each on 4 vCPUs.", "VASP, LAK relaxation (8 atoms, 256 k-points, 4 steps): 3.5 min on 4 vCPUs (AMD EPYC).", "VASP, LAK relaxation (8 atoms, 675 k-points, 4 steps): 3.3 min on 16 vCPUs (Intel Xeon).", "VASP, LAK single point with band energies (8 atoms, 675 k-points, bands at 157 k-points): 1.8 min on 16 vCPUs (Intel Xeon).", "Together these used 3.1 vCPU-hours."]}}